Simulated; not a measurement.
{"formula": "GeSi", "space_group": "F-43m", "property": "point defect", "of": {"defect": "Zn on Ge's site"}, "method": {"name": "r²SCAN supercell at one k-point, searched from several starting structures in PBEsol, corrected for its size, and set against HSE06's band edges, with the energies of the states that are stable or nearly so from a larger supercell of 128 atoms", "program": "VASP 6.6.1, with our DFT code for the band edges and the permittivity, and pydefect 0.10.1 for the correction", "known_error": "This sort of defect wasn't checked systematically, but donors' levels deeper than 0.1 eV were 0.4 eV from measured ones on average, and anion vacancies' 0.6 eV; formation energies were 0.5 eV off for Schottky and Frenkel pairs, nearly all in halides, and a like calculation of neutral oxygen vacancies was 0.8 eV off; those tests had no larger supercell."}, "notes": ["Charges from 0 to −2 were calculated, in a supercell of 54 atoms whose images lie 11.8 Å apart. There, at one mean-value k-point, away from Γ, VASP relaxed eight defect structures with PBEsol, and then, with r²SCAN, the best at each charge that the defect held. A relaxation stops, often at its first step in the second functional, once it is predicted to gain under 4 meV more in the first or 8 meV in the second, and that gain is counted. One that runs out of steps may have up to 50 meV left. The size correction (after Kumagai and Oba) uses a static permittivity of 13.0."], "caution": "Some of these results are doubtful; see the notes after them.", "values": {"host_band_gap_eV": 1.1, "stable_charges": [0, -1, -2], "further_charges_may_be_stable": true, "transition_levels": [{"charges": "0/-1", "above_valence_band_eV": 0.21, "below_conduction_band_eV": 0.88, "kind": "probably a shallow acceptor"}, {"charges": "-1/-2", "above_valence_band_eV": 0.46, "below_conduction_band_eV": 0.64}], "formation_energy_with_fermi_level_at_valence_band_top_eV": {"0": 1.94, "-1": 2.15, "-2": 2.61}, "formation_energy_with_fermi_level_in_mid_gap_eV": 1.51, "growth_for_these_energies": {"favours_the_defect": "most", "chemical_potentials_from_elements_at_0_K_eV": {"Zn": 0.0, "Ge": 0.0}, "in_equilibrium_with": ["the phases into which the crystal would decompose, in its place", "elemental Ge", "elemental Zn"]}, "unpaired_electrons": {"0": 0, "-1": 1, "-2": 0}}, "structure": {"cell": {"a": 5.545}, "sites": [["Ge", "4a", 0, 0, 0], ["Si", "4c", 0.25, 0.25, 0.25]], "relaxed_in": "r²SCAN", "starting_structure": "a calculated one from the Materials Project"}, "ground_state": {"method": "r²SCAN", "program": "our DFT code", "energy_above_hull_meV_per_atom": 13, "magnetic_order": "none"}, "notes_on_the_results": {"notes": ["Aligned by the mean electrostatic potential, HSE06's valence-band top lies 0.20 eV below r²SCAN's, and its conduction-band bottom 0.13 eV above r²SCAN's, whose gap is 0.78 eV with the supercell's settings. Unless it is said below, a deep level stays put while those edges move, so its depth changes by that edge's shift.", "With r²SCAN, VASP also relaxed the states that are stable or nearly so in a larger supercell, of 128 atoms whose images lie 15.7 Å apart, and corrected them likewise. That changed their energies by +0.16 eV at 0, +0.10 eV at −1 and 0.00 eV at −2. The results include those changes, while the structures, the relaxation that follows a capture and any other state's energy are the first cell's. Counting from the valence-band top, the first cell alone gave (0/−1) at 0.28 eV; (−1/−2) at 0.55 eV.", "At a charge of 0 and −1 the hole has a wide orbital made of the band's own states, so that hole's energy is counted from the valence-band top, and moves with it from r²SCAN to HSE06.", "At a charge of −2, it has 4 Si at 2.30 Å, where Ge had 4 Si at 2.40 Å. At a charge of −1, with one unpaired electron and 53% of the atoms' spin on three Si, one Zn and two Ge, it has 4 Si at 2.31 to 2.36 Å, where Ge had 4 Si at 2.40 Å. At a charge of 0, it has 4 Si at 2.29 to 2.38 Å, where Ge had 4 Si at 2.40 Å.", "These energies put the crystal 13 meV per atom above its competing phases of other formulas, which is within the functional's error, so it is taken as level with them, which narrows the chemical potentials' range or fixes them.", "The following capture's numbers are only for information, and aren't settled, since a carrier has a wide orbital, which so small a cell confines. At a charge of −1 the defect can capture an electron from the conduction-band bottom, which frees 0.64 eV. The atoms then move, by 1.1 amu^½ Å in mass-weighted distance, and give 0.12 eV to phonons, so the emission peaks at 0.53 eV. Of that relaxation, 0.03 eV is the correction for the cell's size, mostly for the ions' polarisation beyond it. The motion and its forces are only those within the cell. By the forces that set off that motion, the phonons' mean energy is 40 meV, and so the Huang–Rhys factor is 2.9. That makes the band 0.16 eV wide at half its height in the cold, and 0.20 eV at 300 K. The two states' parabolas cross 0.59 eV up, which is the classical barrier to capture without light. Any error in HSE06's gap passes into these energies.", "No run was made at a positive charge, since the search stops where PBEsol shows no level of the defect's own for more holes, so such a state isn't ruled out.", "The level (0/−1) is probably shallow, since nearly all of its depth is the correction for the cell's size. Only the nearest neighbours are listed, so longer bonds may be left out.", "Another form of this crystal is 5 meV per atom lower, so this one may be unstable to a distortion that this supercell can't hold.", "The functionals r²SCAN, HSE06 and DD-RSH-CAM agree that this defect can turn negative (an acceptor level), and that it is stable at a charge of 0, −1 and −2. A level counts here however deep it is, and needn't dope the crystal. Further charges may be stable in each. No level has a value in two of them. These results aren't independent: each hybrid starts from r²SCAN's structures and spins and tries no other charge, and r²SCAN takes HSE06's band edges.", "Across a series of dopants on Ge's site in this crystal, r²SCAN, HSE06 and DD-RSH-CAM mostly agree on the trend of the levels that all three give as values. Among 18 dopants, 131 pairs of those levels have the same charges and lie at least 5% of the gap apart in some functional, and all three put 125 of these pairs in the same order. That leaves out any level that one of them doesn't settle, on which they may agree less. On whether a dopant can turn positive, negative, both or neither anywhere in the gap, they agree for 22 of the 24 whose stable charges all three give.", "The remaining notes are on the crystal's structure and ground state.", "At its size, the gap in r²SCAN is typically 20 to 40% too narrow, by our tests, and can be under half the real one."]}, "run_times": {"this_property": ["Our DFT code, r²SCAN single point (2 atoms, 6×6×6 k-mesh): 2 s on 4 vCPUs (AMD EPYC 9R05).", "Our DFT code, HSE06 single point with band energies (2 atoms, 7×7×7 k-mesh, bands at 3 k-points): 6 s on 16 vCPUs (AMD EPYC).", "Our DFT code, r²SCAN single point with band energies (2 atoms, 432 k-points, bands at 4 k-points): 3 s on 4 vCPUs (Intel Xeon 6975P-C).", "Our DFT code, r²SCAN DFPT Γ-point phonons, permittivity and Born charges with their ground state (2 atoms, 7×7×7 k-mesh, 10×10×10 k-mesh for the density and further k-points of its own for the field's response): 12 s on 4 vCPUs (Intel Xeon 6975P-C).", "pydefect, finite-size charge corrections, 11 runs: 1 to 3 s each on 4 vCPUs (AMD EPYC), summing to 22 s.", "Its runs, timed or not, include those on the perfect crystal, and any on an element, but not those behind its hull of competing phases."]}}